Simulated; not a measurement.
{"formula": "InNbTe2", "space_group": "P-6m2", "property": "electric field gradients and quadrupole couplings", "method": {"name": "r²SCAN+rVV10", "program": "dft", "known_error": "In our tests on 74 crystals, 83 quadrupole couplings of various elements lay typically 10% from the measured ones, and within 25% four times in five, though small ones can be far off."}, "notes": ["The gradients are for atoms at rest. Vzz is the tensor's principal value of largest size. A coupling is the size of eQVzz/h, for the isotope's tabulated quadrupole moment Q (Stone, IAEA, INDC(NDS)-0833, 2021).", "Spin–orbit coupling is left out, which can move the gradients at and beside In and Te. In our tests it moved some heavy elements' by next to nothing, and Bi's in Bi₂Se₃ by over half."], "caution": "Some of these results are doubtful; see the notes after them.", "values": {"sites": {"In": {"Vzz_1e21_V_per_m2": 0.8, "asymmetry": 0.0, "Vzz_axis": "along c (towards a neighbouring Te)", "isotope": "115In", "quadrupole_coupling_size_MHz": 14.9, "highest_NQR_line_MHz": 2.48}, "Nb": {"Vzz_1e21_V_per_m2": -5.5, "asymmetry": 0.0, "isotope": "93Nb", "quadrupole_coupling_size_MHz": 42.6, "highest_NQR_line_MHz": 7.09}, "Te": {"Vzz_1e21_V_per_m2": -1.54, "asymmetry": 0.0}}}, "structure": {"cell": {"a": 3.628, "c": 10.003}, "sites": [["In", "1a", 0, 0, 0], ["Nb", "1d", "1/3", "2/3", 0.5], ["Te", "2g", 0, 0, 0.3178]], "relaxed_in": "r²SCAN+rVV10", "starting_structure": "a calculated one from the Alexandria database"}, "ground_state": {"method": "r²SCAN+rVV10", "program": "dft", "energy_above_hull_meV_per_atom": 105, "magnetic_order": "none"}, "notes_on_the_results": {"notes": ["At In, a coarser mesh of k-points changes the gradient by 8%.", "By Löwdin's projections, In's p orbital along the axis of Vzz holds 0.48 electrons, and the two across it 0.53 each on average. These counts move charge from anions to cations, so they compare only between sites with like neighbours, and to about 0.03 electron. In our tests an imbalance of under 0.2 electron followed the gradient poorly.", "At Nb and Te, a coarser mesh of k-points may change the gradient by up to a quarter, or by 0.04 × 10²¹ V/m² where it is small."]}, "run_times": {"this_property": ["r²SCAN+rVV10 single point with electric field gradients (4 atoms, 10,571 k-points): 16 s on 16 vCPUs (AMD EPYC).", "r²SCAN+rVV10 single point with electric field gradients (4 atoms, 4,232 k-points): 37 s on 4 vCPUs (AMD EPYC).", "r²SCAN+rVV10 single point (4 atoms, 2,268 k-points): 27 s on 4 vCPUs (AMD EPYC).", "Together these used 8.5 vCPU-minutes."]}}